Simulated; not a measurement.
{"formula": "BaMg2GaSi", "space_group": "I4mm", "property": "electron–phonon coupling and superconductivity", "method": {"name": "Harmonic phonons and their coupling to the electrons by linear response in r²SCAN, without spin–orbit coupling, and then the isotropic Eliashberg equations, with an assumed μ* of 0.13, the conventional value (arXiv:cond-mat/9604124), which we take at the phonons' root mean square energy", "program": "dft", "known_error": "In our tests on 39 superconductors it gave 0.3 to 5.5 times the measured transition temperature, and typically 1.3 times, on 20 its λ was typically 1.5 times the value inferred from experiment, and a few metals that hardly superconduct, or don't, got transitions of up to 12 K."}, "notes": ["The mesh of phonons stands for a supercell 11 Å wide. The electrons' smearing of 0.4 eV, with which the phonons were calculated, can hide a weak charge-density wave. For the sums over the Fermi surface, the phonons and their coupling were interpolated onto a much denser mesh.", "A transition temperature of zero means that none was found down to 0.1 K."], "caution": "Some of these results are doubtful; see the notes after them.", "values": {"electron_phonon_coupling_lambda": 0.26, "lambda_by_the_element_that_moves": {"Ba": 0.08, "Mg": 0.08, "Ga": 0.06, "Si": 0.05}, "three_lowest_branches_share_of_lambda_percent": 30, "most_strongly_coupled_share_of_the_zone_that_gives_half_of_lambda_percent": 37, "superconducting_temperature_K": 0.0, "superconducting_temperature_at_other_mu_star_K": {"0.10": 0, "0.16": 0}, "superconducting_temperature_anisotropic_K": 0.0, "sommerfeld_coefficient_with_phonon_enhancement_mJ_per_K2_per_mol_of_formula_units": 4.5, "states_of_both_spins_at_fermi_level_per_eV_per_atom": 0.31, "plasma_energy_eV": 3.7, "root_mean_square_fermi_speed_1e6_m_per_s": 0.65, "coupling_weighted_logarithmic_mean_phonon_energy_meV": 16, "coupling_weighted_root_mean_square_phonon_energy_meV": 20, "lambda_times_mean_square_phonon_energy_meV2": 110, "phonon_energy_below_which_half_of_lambda_lies_meV": 14, "highest_phonon_energy_meV": 35}, "structure": {"cell": {"a": 4.644, "c": 11.496}, "sites": [["Ba", "2a", 0, 0, 0], ["Mg", "4b", 0, 0.5, 0.2453], ["Ga", "2a", 0, 0, 0.3877], ["Si", "2a", 0, 0, 0.6071]], "relaxed_in": "r²SCAN", "starting_structure": "a calculated one from the Open Quantum Materials Database"}, "ground_state": {"method": "r²SCAN", "program": "dft", "energy_above_hull_meV_per_atom": 0, "magnetic_order": "none"}, "notes_on_the_results": {"notes": ["With an eighth of the points on the mesh for the Fermi surface, λ comes out within 1%. The full mesh's density of states is within 3% of the converged one. The phonons' own mesh wasn't refined. The phonons were calculated directly at none of the wavevectors that would double the primitive cell, so an instability there could be missed."]}, "run_times": {"this_property": ["r²SCAN single point, 2 runs (5 atoms): 5 s (75 k-points) and 12 s (864 k-points) on 4 vCPUs (Intel Xeon).", "r²SCAN relaxation (5 atoms, 288 k-points, 2 steps): 9 s on 4 vCPUs (Intel Xeon).", "r²SCAN DFPT electron–phonon coupling with its ground state, Boltzmann resistivity and Eliashberg equations (5 atoms, 243 k-points, 9-point q-mesh, 4,608-point fine k- and q-mesh): 47 min on 16 vCPUs (Intel Xeon).", "Together these used 13 vCPU-hours."]}}